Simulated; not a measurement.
{"formula": "Ca2AgBiS4", "space_group": "Fmm2", "property": "point defect", "of": {"defect": "La on Ca's site"}, "method": {"name": "HSE06 supercell at one k-point, with the atoms held where r²SCAN left them after a search in PBEsol, and corrected for its size", "program": "VASP 6.6.1, with our DFT code for the band gap and the permittivities, and pydefect 0.10.1 for the correction"}, "notes": ["Charges from +1 to −1 were calculated, in a supercell of 48 atoms whose images lie 10.6 Å apart. There, at one mean-value k-point, away from Γ, VASP relaxed twelve defect structures with PBEsol, and then, with r²SCAN, the best at each charge that the defect held. A relaxation stops, often at its first step in the second functional, once it is predicted to gain under 4 meV more in the first or 8 meV in the second, and that gain is counted. One that runs out of steps may have up to 50 meV left. The size correction (after Kumagai and Oba) uses a static permittivity of 26 to 71 by axis.", "Where La has a partly filled d or f shell, its levels are less sure, since its structures and spins come from semilocal functionals, and a hybrid too can misplace such a shell.", "Only the nearest neighbours are listed, so longer bonds may be left out.", "A shallow level's depth isn't the hybrid's own, since the model takes its mass and permittivity from the study in r²SCAN.", "The remaining notes are on the crystal's structure and ground state.", "The ground state's two gaps alone don't show whether spin–orbit coupling has inverted the bands.", "r²SCAN puts Cu's and Ag's filled d levels too high, so such a compound's gap is typically 0.6 to 1.1 eV too narrow, and can close.", "With spin–orbit coupling a gap in r²SCAN is usually too narrow, unless the bands are inverted, so it needn't be nearer the real one than the gap without."], "structure": {"cell": {"a": 8.003, "b": 11.466, "c": 8.03}, "sites": [["Ag", "4a", 0, 0, 0], ["Ca", "8b", 0.25, 0.25, 0.2178], ["Bi", "4a", 0, 0, 0.4846], ["S", "8c", 0, 0.2459, 0.4687], ["S", "8d", 0.2394, 0, 0.7117]], "relaxed_in": "r²SCAN", "starting_structure": "a calculated one from the Alexandria database"}, "values": {"host_band_gap_eV": 1.31, "stable_charges": [1, 0], "transition_levels": [{"charges": "+1/0", "above_valence_band_eV": 1.31, "below_conduction_band_eV": 0.0, "kind": "shallow donor"}]}, "ground_state": {"method": "r²SCAN", "program": "our DFT code", "energy_above_hull_meV_per_atom": 13, "magnetic_order": "none"}, "notes_on_the_results": {"notes": ["VASP then ran HSE06 on two of the defect's structures and on the perfect cell, with the atoms held. Those are the states that were stable in r²SCAN or might become so, with any other spin that lay lowest in PBEsol but that neither of the two could hold, and the hybrid hasn't tested any other charge. The valence-band top is the perfect cell's highest level, moved by r²SCAN's step from its k-point to the true top, and the gap of 1.3 eV is HSE06's by our DFT code. These values leave out spin–orbit coupling, which narrows the ground state's gap by 0.68 eV.", "As the Fermi level rises through the gap, the defect's charge goes from +1 to 0. (+1/0) is shallow: no deeper state of its electron was found, and a hydrogen-like model with a calculated band mass of 0.25 free-electron masses binds it by under 0.01 eV. No negative state was found to be stable in the gap.", "Counting from the valence-band top, the study from r²SCAN's energies, in the same gap, has (+1/0) shallow, under 0.01 eV from the conduction-band bottom by a hydrogen-like model.", "At a charge of +1, it has 6 S at 2.86 to 2.90 Å, where Ca had 6 S at 2.83 to 2.87 Å."], "on_the_method": {"known_error": "Twenty donors' levels were 0.13 eV from measured ones on average, but the eight deeper than 0.1 eV were 0.3 off and the worst 1.2."}}, "run_times": {"this_property": ["Our DFT code, r²SCAN single point (8 atoms, 4×4×4 k-mesh): 14 s on 4 vCPUs (AMD EPYC).", "Our DFT code, HSE06 single point with band energies (8 atoms, 75 k-points, bands at 7 k-points): 79 s on 16 vCPUs (AMD EPYC).", "Our DFT code, HSE06 single point (8 atoms, 75 k-points): 37 s on 16 vCPUs (AMD EPYC).", "Our DFT code, r²SCAN single point with band energies (8 atoms, 5×5×5 k-mesh, bands at 4 k-points): 10 s on 4 vCPUs (AMD EPYC).", "Our DFT code, r²SCAN DFPT Γ-point phonons, permittivity and Born charges with their ground state (8 atoms, 128 k-points, 9×9×9 k-mesh for the density and further k-points of its own for the field's response): 2.1 min on 16 vCPUs (AMD EPYC).", "Our DFT code, r²SCAN DFPT Γ-point phonons with their ground state (8 atoms, 432 k-points): 50 s on 16 vCPUs (AMD EPYC).", "pydefect, finite-size charge corrections, 12 runs: 2 to 3 s each on 4 vCPUs, summing to 26 s.", "Its runs, timed or not, include those on the perfect crystal, and the semilocal search for the defect's structures."]}}